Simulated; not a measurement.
{"material": "amorphous AlN on GaSb", "family": "amorphous insulators on silicon, germanium and other cubic channels", "design": {"channel": "GaSb", "host": "Al", "guest": null, "share": 0.1, "nitrogen": 1}, "what": "one periodic stack of amorphous AlN and GaSb(001), with two interfaces", "formula": "Al110Ga48N118Sb40", "method": "A stack is periodic, with two abrupt interfaces on GaSb(001), and has no native oxide, interlayer, hydrogen or fixed charge. Both of the channel's faces end in Ga. The insulator has just enough extra anions to take the electrons of the faces' cut bonds. The insulator was melted and quenched between the faces by the learned potential PET-MAD, with every mass set to 25 u, under restraints that keep the channel whole, its back bonds free of anions, the anions apart and the film unpolarised. Then r²SCAN relaxed it for up to about eight steps at one k-point, with the channel's inner planes held, and lined up the two sides by the potentials at their atoms. The insulator's edges are medians over 6 cells of the glass alone, which PET-MAD quenched and r²SCAN relaxed. They are from PBE0 with 1/ε∞ of exact exchange, in one snapshot of PET-MAD's zero-point and 300 K vibrations. The channel's edges are HSE06's at r²SCAN's lattice, with the valence edge raised as spin–orbit coupling raises r²SCAN's. The code is our DFT code, but for the channel's lattice and spin–orbit shift and the glass's ε∞, which are VASP's.", "check_against_measurements": {"summary": "This method failed its check, against internal photoemission from one group on 12 channels and photoemission from seven groups on silicon. Between channels, a change in the insulator's conduction edge over the channel's valence edge was 0.68 eV off (root mean square), where 0.5 was allowed and predicting no change gives 0.70. A change of insulator was 0.69 eV off for electrons, against 0.64, and 0.87 for holes, against 0.92. Without silica, both were about twice as far off as predicting no change. Against internal photoemission, the conduction edges of insulators other than silica lay 0.5 eV too low on silicon, on average, and 0.5 eV too high on germanium. Barriers for holes were 0.7 eV too high on average, and Al₂O₃'s and HfO₂'s on silicon 0.9 to 2.3 eV too high. Nine of the alloy channels weren't compared, SiGe among them. The channel's gap, which the barrier for electrons subtracts, is unchecked, as are the density, the permittivity and the bonds.", "properties": {}}, "caveats": ["The potential feels no long-range field, and it sets where the ions near the interface end up, and so the interface's dipole. Melting eight pairs again in r²SCAN moved their mean barriers by up to 0.7 eV, and the standard errors leave that out.", "A stack has a gap if r²SCAN gives it over 0.3 eV at its one k-point. The others are averaged in, and the mean is unsound if they are the majority.", "By our own rule, a cell is partly crystallised if its cations' strongest Bragg peak is over half a perfect crystal's. Glassy ones have 0.15 to 0.4 of it, and some lie between.", "The hybrid's gaps of these glasses can miss those of real films by about 2 eV either way. Silica's is 9.9 eV against a measured 8.9 (Afanas'ev and Stesmans, 2000)."], "this_stack": {"electron_barrier_ev": 0.849, "hole_barrier_ev": 2.273, "r2scan_gap_at_one_k_point_ev": 0.892}, "mean_of_all_stacks": {"electron_barrier_ev": 1.417, "hole_barrier_ev": 1.705, "percent_with_a_gap": 50.0}, "partly_crystallised": false, "strongest_bragg_peak_of_the_cations": 0.134, "mean_atom_of_the_channel_faces": {"bonds_to_insulator_anions": 1.688, "bonds_to_insulator_cations": 0.312, "bonds_along_the_face": 0.0, "share_with_under_four_bonds": 0.375}, "largest_force_left_ev_angstrom": 0.08, "quench_ps": 13.8, "structure_from_learned_potential": {"lattice_angstrom": [[12.272, 0.0, 0.0], [0.0, 12.272, 0.0], [0.0, 0.0, 35.443]], "sites_fractional": [["Ga", 0.9993, 0.0151, 0.4409], ["Ga", 0.2058, 0.2063, 0.4294], ["Ga", 0.9519, 0.4362, 0.4299], ["Ga", 0.2662, 0.7427, 0.4332], ["Ga", 0.5476, 0.054, 0.4424], ["Ga", 0.7596, 0.231, 0.429], ["Ga", 0.5567, 0.4601, 0.4534], ["Ga", 0.7487, 0.7452, 0.4314], ["Sb", 0.1181, 0.3657, 0.3881], ["Sb", 0.387, 0.1284, 0.3893], ["Sb", 0.1222, 0.8704, 0.3953], ["Sb", 0.3899, 0.6037, 0.3966], ["Sb", 0.6283, 0.3672, 0.3892], ["Sb", 0.8808, 0.1099, 0.3865], ["Sb", 0.6163, 0.8813, 0.3956], ["Sb", 0.8779, 0.6178, 0.3908], ["Ga", 0.9965, 0.245, 0.3446], ["Ga", 0.2476, 0.996, 0.3493], ["Ga", 0.0038, 0.751, 0.348], ["Ga", 0.2523, 0.5031, 0.3487], ["Ga", 0.4965, 0.2537, 0.3447], ["Ga", 0.7447, 0.9931, 0.3468], ["Ga", 0.4911, 0.7431, 0.3494], ["Ga", 0.7491, 0.5003, 0.3467], ["Sb", 0.125, 0.125, 0.303], ["Sb", 0.375, 0.375, 0.303], ["Sb", 0.125, 0.625, 0.303], ["Sb", 0.375, 0.875, 0.303], ["Sb", 0.625, 0.125, 0.303], ["Sb", 0.875, 0.375, 0.303], ["Sb", 0.625, 0.625, 0.303], ["Sb", 0.875, 0.875, 0.303], ["Ga", 0.0, 0.0, 0.2597], ["Ga", 0.25, 0.25, 0.2597], ["Ga", 0.0, 0.5, 0.2597], ["Ga", 0.25, 0.75, 0.2597], ["Ga", 0.5, 0.0, 0.2597], ["Ga", 0.75, 0.25, 0.2597], ["Ga", 0.5, 0.5, 0.2597], ["Ga", 0.75, 0.75, 0.2597], ["Sb", 0.125, 0.375, 0.2164], ["Sb", 0.375, 0.125, 0.2164], ["Sb", 0.125, 0.875, 0.2164], ["Sb", 0.375, 0.625, 0.2164], ["Sb", 0.625, 0.375, 0.2164], ["Sb", 0.875, 0.125, 0.2164], ["Sb", 0.625, 0.875, 0.2164], ["Sb", 0.875, 0.625, 0.2164], ["Ga", 0.0, 0.25, 0.1731], ["Ga", 0.25, 0.0, 0.1731], ["Ga", 0.0, 0.75, 0.1731], ["Ga", 0.25, 0.5, 0.1731], ["Ga", 0.5, 0.25, 0.1731], ["Ga", 0.75, 0.0, 0.1731], ["Ga", 0.5, 0.75, 0.1731], ["Ga", 0.75, 0.5, 0.1731], ["Sb", 0.125, 0.125, 0.1298], ["Sb", 0.375, 0.375, 0.1298], ["Sb", 0.125, 0.625, 0.1298], ["Sb", 0.375, 0.875, 0.1298], ["Sb", 0.625, 0.125, 0.1298], ["Sb", 0.875, 0.375, 0.1298], ["Sb", 0.625, 0.625, 0.1298], ["Sb", 0.875, 0.875, 0.1298], ["Ga", 0.9977, 0.0091, 0.0851], ["Ga", 0.2515, 0.248, 0.0857], ["Ga", 0.9992, 0.5054, 0.0831], ["Ga", 0.248, 0.7506, 0.0873], ["Ga", 0.4957, 0.0052, 0.0845], ["Ga", 0.7564, 0.2465, 0.0862], ["Ga", 0.4946, 0.5055, 0.0869], ["Ga", 0.7462, 0.7563, 0.085], ["Sb", 0.1466, 0.3906, 0.0427], ["Sb", 0.3566, 0.1156, 0.0384], ["Sb", 0.1174, 0.8708, 0.0432], ["Sb", 0.3697, 0.6316, 0.0427], ["Sb", 0.6285, 0.3787, 0.0472], ["Sb", 0.8983, 0.1514, 0.04], ["Sb", 0.6465, 0.9102, 0.0422], ["Sb", 0.8603, 0.6244, 0.0374], ["Ga", 0.0373, 0.286, 0.9913], ["Ga", 0.2287, 0.9555, 0.9861], ["Ga", 0.9326, 0.8095, 0.0071], ["Ga", 0.2783, 0.483, 0.9896], ["Ga", 0.4563, 0.2938, 0.0166], ["Ga", 0.8071, 0.0397, 0.9857], ["Ga", 0.5493, 0.7343, 0.0245], ["Ga", 0.6977, 0.5173, 0.9946], ["N", 0.927, 0.0983, 0.5651], ["N", 0.9326, 0.8914, 0.8088], ["Al", 0.8352, 0.119, 0.9009], ["N", 0.3179, 0.7606, 0.8095], ["N", 0.7616, 0.8164, 0.6121], ["Al", 0.141, 0.109, 0.5032], ["Al", 0.7323, 0.2779, 0.935], ["Al", 0.2254, 0.9529, 0.5531], ["Al", 0.6371, 0.8463, 0.7135], ["Al", 0.5356, 0.6128, 0.5469], ["N", 0.1264, 0.0736, 0.7641], ["N", 0.2769, 0.1201, 0.5397], ["Al", 0.2597, 0.4349, 0.7771], ["N", 0.3741, 0.5395, 0.78], ["Al", 0.4877, 0.2304, 0.5792], ["N", 0.5292, 0.7385, 0.7567], ["Al", 0.1869, 0.8229, 0.6105], ["N", 0.3573, 0.3271, 0.7606], ["N", 0.547, 0.1384, 0.5432], ["Al", 0.9684, 0.5823, 0.5076], ["Al", 0.2674, 0.1251, 0.5951], ["N", 0.2625, 0.6882, 0.7292], ["N", 0.969, 0.0457, 0.8972], ["N", 0.1748, 0.7399, 0.89], ["Al", 0.2481, 0.0168, 0.6874], ["N", 0.7672, 0.1366, 0.9485], ["Al", 0.6119, 0.0132, 0.7809], ["Al", 0.2118, 0.2682, 0.9108], ["N", 0.6215, 0.7282, 0.5622], ["N", 0.5699, 0.9778, 0.733], ["N", 0.9368, 0.9752, 0.6375], ["Al", 0.6333, 0.032, 0.5653], ["Al", 0.1432, 0.5154, 0.5607], ["N", 0.1845, 0.7896, 0.5565], ["N", 0.6351, 0.5687, 0.6384], ["Al", 0.0866, 0.4864, 0.9303], ["Al", 0.4277, 0.9892, 0.7204], ["N", 0.0132, 0.7254, 0.4971], ["N", 0.1022, 0.3679, 0.8916], ["Al", 0.1025, 0.6059, 0.7341], ["N", 0.7688, 0.2934, 0.5276], ["N", 0.9837, 0.3998, 0.9587], ["N", 0.75, 0.578, 0.7868], ["Al", 0.5657, 0.452, 0.6138], ["Al", 0.5888, 0.8107, 0.8517], ["N", 0.3877, 0.9522, 0.6706], ["Al", 0.0992, 0.2928, 0.567], ["N", 0.1187, 0.1032, 0.4521], ["Al", 0.8472, 0.3951, 0.4953], ["Al", 0.8842, 0.4989, 0.9421], ["Al", 0.3447, 0.4105, 0.8598], ["Al", 0.0016, 0.3603, 0.766], ["Al", 0.652, 0.7116, 0.6204], ["Al", 0.6349, 0.2184, 0.506], ["N", 0.5891, 0.4746, 0.5626], ["Al", 0.4299, 0.8175, 0.654], ["N", 0.8276, 0.357, 0.4467], ["Al", 0.9625, 0.9152, 0.9302], ["Al", 0.6774, 0.7236, 0.7796], ["Al", 0.3191, 0.7628, 0.5314], ["N", 0.1545, 0.8855, 0.6799], ["Al", 0.9115, 0.2329, 0.5453], ["N", 0.2257, 0.1208, 0.8951], ["Al", 0.8702, 0.9251, 0.6833], ["Al", 0.4441, 0.8392, 0.7862], ["Al", 0.4989, 0.6217, 0.9554], ["Al", 0.9895, 0.6892, 0.6557], ["N", 0.1092, 0.9645, 0.5183], ["Al", 0.9034, 0.564, 0.8009], ["Al", 0.8574, 0.7851, 0.8454], ["N", 0.9683, 0.3511, 0.5788], ["Al", 0.8432, 0.7015, 0.7252], ["Al", 0.1128, 0.352, 0.4944], ["N", 0.4059, 0.3968, 0.9837], ["N", 0.5804, 0.1118, 0.6605], ["Al", 0.3362, 0.609, 0.6086], ["N", 0.4679, 0.5394, 0.708], ["N", 0.2022, 0.2601, 0.604], ["Al", 0.019, 0.6937, 0.8848], ["N", 0.9064, 0.8416, 0.5528], ["Al", 0.4944, 0.2294, 0.6511], ["N", 0.5847, 0.2953, 0.6146], ["Al", 0.6838, 0.938, 0.6317], ["N", 0.4337, 0.0898, 0.4744], ["N", 0.5699, 0.1416, 0.8062], ["N", 0.2331, 0.3674, 0.8235], ["N", 0.943, 0.9823, 0.7263], ["N", 0.9314, 0.7814, 0.6911], ["N", 0.6044, 0.6385, 0.9891], ["N", 0.759, 0.8145, 0.7488], ["N", 0.7701, 0.7333, 0.4829], ["Al", 0.4077, 0.2347, 0.4661], ["N", 0.7297, 0.0585, 0.8719], ["N", 0.7905, 0.4299, 0.6079], ["Al", 0.5955, 0.2961, 0.8042], ["N", 0.8162, 0.5224, 0.5254], ["Al", 0.6272, 0.316, 0.715], ["Al", 0.9635, 0.9845, 0.5349], ["Al", 0.4342, 0.8458, 0.9171], ["N", 0.355, 0.3224, 0.9037], ["N", 0.404, 0.1511, 0.6155], ["N", 0.4042, 0.7006, 0.9248], ["N", 0.218, 0.5367, 0.9454], ["N", 0.5684, 0.8717, 0.8992], ["N", 0.4041, 0.673, 0.5633], ["Al", 0.2178, 0.8678, 0.9174], ["N", 0.1127, 0.6072, 0.6804], ["N", 0.4658, 0.3239, 0.8365], ["N", 0.7335, 0.6108, 0.706], ["N", 0.4119, 0.475, 0.6249], ["Al", 0.3521, 0.0418, 0.9097], ["Al", 0.9088, 0.3395, 0.6268], ["N", 0.9782, 0.5832, 0.9159], ["Al", 0.8706, 0.09, 0.6124], ["N", 0.5331, 0.9227, 0.8169], ["Al", 0.1328, 0.8153, 0.5018], ["N", 0.8987, 0.9626, 0.4825], ["N", 0.5253, 0.5179, 0.9202], ["N", 0.7551, 0.3982, 0.6971], ["N", 0.7542, 0.2661, 0.8117], ["Al", 0.8166, 0.3579, 0.848], ["Al", 0.0782, 0.5107, 0.6395], ["N", 0.2655, 0.3463, 0.6829], ["N", 0.84, 0.2152, 0.6459], ["N", 0.5259, 0.3235, 0.4845], ["Al", 0.0723, 0.9557, 0.7888], ["Al", 0.4164, 0.0511, 0.5233], ["Al", 0.8317, 0.2651, 0.697], ["N", 0.7154, 0.1922, 0.7216], ["N", 0.0486, 0.3688, 0.6601], ["Al", 0.4666, 0.6092, 0.8858], ["N", 0.4836, 0.313, 0.6926], ["Al", 0.1424, 0.4173, 0.6987], ["Al", 0.9875, 0.3003, 0.918], ["N", 0.1345, 0.9417, 0.8368], ["N", 0.718, 0.7523, 0.8328], ["Al", 0.7306, 0.416, 0.5605], ["Al", 0.7717, 0.5106, 0.6572], ["N", 0.0168, 0.5858, 0.557], ["Al", 0.2882, 0.2781, 0.5282], ["Al", 0.2491, 0.8004, 0.7634], ["N", 0.3276, 0.1091, 0.8143], ["N", 0.7245, 0.9432, 0.6816], ["N", 0.543, 0.9257, 0.6047], ["N", 0.123, 0.4508, 0.7487], ["N", 0.1244, 0.1163, 0.6751], ["Al", 0.4081, 0.6416, 0.7413], ["Al", 0.7152, 0.125, 0.8279], ["Al", 0.2182, 0.729, 0.6815], ["N", 0.1019, 0.8255, 0.7628], ["N", 0.0921, 0.2136, 0.9466], ["Al", 0.7171, 0.4962, 0.7422], ["Al", 0.3527, 0.2567, 0.7158], ["Al", 0.0002, 0.75, 0.7909], ["N", 0.0548, 0.2287, 0.5195], ["Al", 0.2378, 0.822, 0.8482], ["Al", 0.095, 0.3916, 0.8418], ["N", 0.3325, 0.1099, 0.7206], ["Al", 0.8426, 0.935, 0.7675], ["N", 0.4788, 0.096, 0.8859], ["Al", 0.9933, 0.9432, 0.8582], ["N", 0.3822, 0.9069, 0.5415], ["N", 0.7247, 0.4743, 0.862], ["N", 0.5643, 0.7646, 0.6685], ["N", 0.264, 0.2842, 0.4757], ["N", 0.9315, 0.5634, 0.6349], ["N", 0.879, 0.908, 0.9728], ["Al", 0.9097, 0.8526, 0.6077], ["Al", 0.6558, 0.0655, 0.7019], ["Al", 0.3019, 0.3905, 0.5982], ["N", 0.9628, 0.4144, 0.8139], ["Al", 0.5889, 0.6204, 0.6861], ["N", 0.6927, 0.9436, 0.5298], ["Al", 0.0854, 0.9952, 0.6439], ["N", 0.114, 0.9424, 0.9442], ["Al", 0.6526, 0.4504, 0.9065], ["N", 0.685, 0.1267, 0.4659], ["N", 0.5297, 0.6599, 0.8429], ["N", 0.3187, 0.9184, 0.8779], ["N", 0.7469, 0.4435, 0.9491], ["Al", 0.7572, 0.011, 0.4907], ["Al", 0.9093, 0.5085, 0.5851], ["Al", 0.7107, 0.613, 0.5044], ["Al", 0.2688, 0.6293, 0.9092], ["Al", 0.4719, 0.0285, 0.6357], ["N", 0.9368, 0.2419, 0.7397], ["Al", 0.5027, 0.4094, 0.5271], ["Al", 0.6894, 0.1895, 0.6302], ["Al", 0.679, 0.5947, 0.836], ["Al", 0.0346, 0.7364, 0.5618], ["N", 0.7242, 0.0638, 0.604], ["Al", 0.4016, 0.4371, 0.6757], ["N", 0.604, 0.3912, 0.7605], ["N", 0.3981, 0.3375, 0.5567], ["N", 0.335, 0.559, 0.8663], ["Al", 0.0334, 0.1114, 0.7262], ["N", 0.5687, 0.5575, 0.4953], ["N", 0.9612, 0.6706, 0.8337], ["Al", 0.2375, 0.0433, 0.8504], ["N", 0.1953, 0.9848, 0.6046], ["N", 0.0005, 0.4515, 0.4828], ["Al", 0.4859, 0.2487, 0.8834], ["Al", 0.0988, 0.0815, 0.9227], ["Al", 0.4945, 0.8285, 0.5674], ["Al", 0.4594, 0.3861, 0.936], ["Al", 0.8923, 0.8111, 0.4977], ["Al", 0.608, 0.0126, 0.8944], ["N", 0.8521, 0.2772, 0.8941], ["N", 0.7627, 0.0494, 0.7842], ["Al", 0.4644, 0.4405, 0.7537], ["N", 0.339, 0.9316, 0.9488], ["Al", 0.7991, 0.1892, 0.7662], ["N", 0.3047, 0.7387, 0.6369], ["N", 0.2057, 0.5187, 0.6061], ["N", 0.04, 0.7715, 0.6145], ["N", 0.1864, 0.3929, 0.5383], ["Al", 0.4672, 0.0592, 0.8324], ["Al", 0.2745, 0.0593, 0.7668], ["Al", 0.3502, 0.2606, 0.8078], ["N", 0.5898, 0.3084, 0.9165], ["N", 0.2621, 0.7611, 0.4836], ["Al", 0.1572, 0.2568, 0.6544], ["Al", 0.3851, 0.6283, 0.8215], ["Al", 0.7418, 0.8272, 0.5583], ["Al", 0.0434, 0.8652, 0.7159], ["N", 0.3413, 0.9192, 0.7567], ["N", 0.9414, 0.8266, 0.8878], ["N", 0.9641, 0.6366, 0.7563]]}, "structure_after_r2scan": {"lattice_angstrom": [[12.272, 0.0, 0.0], [0.0, 12.272, 0.0], [0.0, 0.0, 35.443]], "sites_fractional": [["Ga", 0.003, 0.0007, 0.4404], ["Ga", 0.2022, 0.1992, 0.4302], ["Ga", 0.954, 0.4258, 0.4302], ["Ga", 0.2682, 0.7334, 0.4333], ["Ga", 0.5438, 0.046, 0.4404], ["Ga", 0.7601, 0.2213, 0.4276], ["Ga", 0.5537, 0.4481, 0.452], ["Ga", 0.7506, 0.7367, 0.4296], ["Sb", 0.1199, 0.3587, 0.3883], ["Sb", 0.3887, 0.1272, 0.3895], ["Sb", 0.1238, 0.8606, 0.3957], ["Sb", 0.3922, 0.5971, 0.3965], ["Sb", 0.6312, 0.3582, 0.3886], ["Sb", 0.8857, 0.1023, 0.3865], ["Sb", 0.6199, 0.877, 0.3958], ["Sb", 0.8813, 0.609, 0.3908], ["Ga", 0.9948, 0.2425, 0.3443], ["Ga", 0.2458, 0.9933, 0.3495], ["Ga", 0.0013, 0.7477, 0.3473], ["Ga", 0.2516, 0.5003, 0.3485], ["Ga", 0.4958, 0.2531, 0.3441], ["Ga", 0.7448, 0.9921, 0.3465], ["Ga", 0.4917, 0.7408, 0.3492], ["Ga", 0.7475, 0.4975, 0.3464], ["Sb", 0.125, 0.125, 0.303], ["Sb", 0.375, 0.375, 0.303], ["Sb", 0.125, 0.625, 0.303], ["Sb", 0.375, 0.875, 0.303], ["Sb", 0.625, 0.125, 0.303], ["Sb", 0.875, 0.375, 0.303], ["Sb", 0.625, 0.625, 0.303], ["Sb", 0.875, 0.875, 0.303], ["Ga", 0.0, 0.0, 0.2597], ["Ga", 0.25, 0.25, 0.2597], ["Ga", 0.0, 0.5, 0.2597], ["Ga", 0.25, 0.75, 0.2597], ["Ga", 0.5, 0.0, 0.2597], ["Ga", 0.75, 0.25, 0.2597], ["Ga", 0.5, 0.5, 0.2597], ["Ga", 0.75, 0.75, 0.2597], ["Sb", 0.125, 0.375, 0.2164], ["Sb", 0.375, 0.125, 0.2164], ["Sb", 0.125, 0.875, 0.2164], ["Sb", 0.375, 0.625, 0.2164], ["Sb", 0.625, 0.375, 0.2164], ["Sb", 0.875, 0.125, 0.2164], ["Sb", 0.625, 0.875, 0.2164], ["Sb", 0.875, 0.625, 0.2164], ["Ga", 0.0, 0.25, 0.1731], ["Ga", 0.25, 0.0, 0.1731], ["Ga", 0.0, 0.75, 0.1731], ["Ga", 0.25, 0.5, 0.1731], ["Ga", 0.5, 0.25, 0.1731], ["Ga", 0.75, 0.0, 0.1731], ["Ga", 0.5, 0.75, 0.1731], ["Ga", 0.75, 0.5, 0.1731], ["Sb", 0.125, 0.125, 0.1298], ["Sb", 0.375, 0.375, 0.1298], ["Sb", 0.125, 0.625, 0.1298], ["Sb", 0.375, 0.875, 0.1298], ["Sb", 0.625, 0.125, 0.1298], ["Sb", 0.875, 0.375, 0.1298], ["Sb", 0.625, 0.625, 0.1298], ["Sb", 0.875, 0.875, 0.1298], ["Ga", 0.9983, 0.0084, 0.0858], ["Ga", 0.2525, 0.2467, 0.0852], ["Ga", 0.9996, 0.5037, 0.0834], ["Ga", 0.2474, 0.7512, 0.0881], ["Ga", 0.496, 0.0061, 0.0827], ["Ga", 0.7587, 0.2429, 0.0869], ["Ga", 0.4947, 0.5053, 0.0874], ["Ga", 0.7469, 0.7545, 0.0845], ["Sb", 0.1423, 0.3845, 0.0423], ["Sb", 0.3597, 0.1238, 0.0345], ["Sb", 0.1183, 0.8697, 0.0441], ["Sb", 0.3673, 0.6315, 0.0436], ["Sb", 0.6341, 0.3793, 0.0487], ["Sb", 0.8968, 0.1449, 0.0399], ["Sb", 0.6454, 0.9049, 0.0398], ["Sb", 0.8611, 0.6186, 0.0374], ["Ga", 0.0335, 0.2721, 0.992], ["Ga", 0.2269, 0.9448, 0.9856], ["Ga", 0.9377, 0.8014, 0.0084], ["Ga", 0.271, 0.4853, 0.9916], ["Ga", 0.4594, 0.3126, 0.016], ["Ga", 0.8065, 0.0254, 0.9872], ["Ga", 0.5507, 0.7253, 0.0215], ["Ga", 0.7012, 0.5096, 0.9939], ["N", 0.9145, 0.0832, 0.564], ["N", 0.9274, 0.8727, 0.8084], ["Al", 0.8331, 0.1036, 0.9017], ["N", 0.3134, 0.7429, 0.8102], ["N", 0.7565, 0.8031, 0.612], ["Al", 0.1402, 0.0949, 0.5039], ["Al", 0.7319, 0.2632, 0.9361], ["Al", 0.2231, 0.9374, 0.5531], ["Al", 0.6325, 0.829, 0.7138], ["Al", 0.5345, 0.6004, 0.5471], ["N", 0.1204, 0.0572, 0.7645], ["N", 0.2762, 0.1053, 0.5398], ["Al", 0.2579, 0.4193, 0.7783], ["N", 0.3715, 0.5238, 0.781], ["Al", 0.4882, 0.2164, 0.5791], ["N", 0.525, 0.7214, 0.759], ["Al", 0.1847, 0.8069, 0.6103], ["N", 0.355, 0.3116, 0.7616], ["N", 0.5507, 0.13, 0.542], ["Al", 0.964, 0.5665, 0.5088], ["Al", 0.2659, 0.1091, 0.5949], ["N", 0.2616, 0.6728, 0.7295], ["N", 0.9669, 0.0293, 0.8973], ["N", 0.1714, 0.7237, 0.8898], ["Al", 0.2445, 0.0006, 0.6884], ["N", 0.7744, 0.1261, 0.9502], ["Al", 0.6079, 0.9954, 0.782], ["Al", 0.2101, 0.25, 0.9118], ["N", 0.6156, 0.7188, 0.563], ["N", 0.5654, 0.9609, 0.7341], ["N", 0.9332, 0.9601, 0.6374], ["Al", 0.6559, 0.038, 0.5591], ["Al", 0.1385, 0.5002, 0.5623], ["N", 0.1822, 0.7756, 0.5565], ["N", 0.6321, 0.5537, 0.6385], ["Al", 0.0816, 0.4695, 0.9304], ["Al", 0.4225, 0.9719, 0.722], ["N", 0.0113, 0.7107, 0.5], ["N", 0.1011, 0.3503, 0.8926], ["Al", 0.1, 0.5902, 0.7335], ["N", 0.7687, 0.2818, 0.5272], ["N", 0.9795, 0.3839, 0.9588], ["N", 0.7452, 0.5609, 0.7872], ["Al", 0.563, 0.4367, 0.6137], ["Al", 0.5836, 0.7918, 0.853], ["N", 0.3814, 0.9364, 0.6728], ["Al", 0.0994, 0.2789, 0.5678], ["N", 0.1193, 0.093, 0.4529], ["Al", 0.8468, 0.3819, 0.4945], ["Al", 0.8802, 0.4801, 0.9401], ["Al", 0.3431, 0.394, 0.8613], ["Al", 0.9974, 0.3434, 0.7667], ["Al", 0.6463, 0.6985, 0.6215], ["Al", 0.6341, 0.2106, 0.5033], ["N", 0.5882, 0.4612, 0.5627], ["Al", 0.4347, 0.808, 0.6518], ["N", 0.8286, 0.3469, 0.446], ["Al", 0.9606, 0.8994, 0.9302], ["Al", 0.6734, 0.7069, 0.7802], ["Al", 0.3165, 0.7478, 0.5315], ["N", 0.1505, 0.8715, 0.6806], ["Al", 0.9112, 0.2201, 0.5455], ["N", 0.2238, 0.1043, 0.8958], ["Al", 0.8644, 0.9092, 0.6829], ["Al", 0.4397, 0.8226, 0.7878], ["Al", 0.4819, 0.5729, 0.9615], ["Al", 0.9887, 0.6767, 0.6557], ["N", 0.1053, 0.9512, 0.5189], ["Al", 0.8987, 0.5471, 0.8012], ["Al", 0.8543, 0.7683, 0.8454], ["N", 0.9684, 0.3346, 0.5803], ["Al", 0.8396, 0.6845, 0.7248], ["Al", 0.1132, 0.3379, 0.4952], ["N", 0.4171, 0.4254, 0.982], ["N", 0.575, 0.095, 0.6611], ["Al", 0.333, 0.5948, 0.6095], ["N", 0.466, 0.5211, 0.7094], ["N", 0.2017, 0.2445, 0.6046], ["Al", 0.0159, 0.6775, 0.8845], ["N", 0.9007, 0.828, 0.5526], ["Al", 0.4902, 0.2131, 0.6511], ["N", 0.5819, 0.2799, 0.6155], ["Al", 0.673, 0.9207, 0.6319], ["N", 0.4316, 0.0771, 0.4743], ["N", 0.5661, 0.1242, 0.807], ["N", 0.2306, 0.3517, 0.8246], ["N", 0.9377, 0.9659, 0.726], ["N", 0.926, 0.7665, 0.6909], ["N", 0.5977, 0.6202, 0.9886], ["N", 0.755, 0.7968, 0.7488], ["N", 0.7679, 0.7186, 0.4815], ["Al", 0.4046, 0.2216, 0.4648], ["N", 0.7254, 0.0432, 0.8733], ["N", 0.7898, 0.4154, 0.608], ["Al", 0.592, 0.2785, 0.8049], ["N", 0.8129, 0.5092, 0.5236], ["Al", 0.6232, 0.2988, 0.7157], ["Al", 0.9576, 0.9704, 0.5339], ["Al", 0.4422, 0.8174, 0.9265], ["N", 0.3533, 0.3048, 0.9056], ["N", 0.4035, 0.1341, 0.6146], ["N", 0.3995, 0.6749, 0.9297], ["N", 0.2087, 0.5247, 0.9464], ["N", 0.5639, 0.8526, 0.9012], ["N", 0.4009, 0.6578, 0.5638], ["Al", 0.2181, 0.85, 0.9171], ["N", 0.1102, 0.6012, 0.6804], ["N", 0.4627, 0.3065, 0.8377], ["N", 0.7312, 0.5918, 0.7062], ["N", 0.409, 0.4589, 0.6256], ["Al", 0.351, 0.0187, 0.9086], ["Al", 0.9043, 0.3213, 0.6273], ["N", 0.9743, 0.5652, 0.9147], ["Al", 0.8648, 0.0732, 0.6124], ["N", 0.5293, 0.9061, 0.8185], ["Al", 0.1301, 0.8024, 0.5018], ["N", 0.8976, 0.9467, 0.4813], ["N", 0.5265, 0.4992, 0.919], ["N", 0.7508, 0.3808, 0.6976], ["N", 0.7506, 0.2483, 0.8121], ["Al", 0.8149, 0.3406, 0.8482], ["Al", 0.0776, 0.4963, 0.6422], ["N", 0.2635, 0.3268, 0.6839], ["N", 0.8347, 0.1977, 0.6461], ["N", 0.5228, 0.3121, 0.4833], ["Al", 0.0666, 0.9382, 0.7886], ["Al", 0.4162, 0.0361, 0.523], ["Al", 0.8263, 0.2477, 0.6976], ["N", 0.7109, 0.1745, 0.7222], ["N", 0.0461, 0.3522, 0.6617], ["Al", 0.4641, 0.5955, 0.8885], ["N", 0.4805, 0.295, 0.693], ["Al", 0.1398, 0.3907, 0.7009], ["Al", 0.9856, 0.2821, 0.9188], ["N", 0.1278, 0.9256, 0.8362], ["N", 0.7141, 0.7347, 0.8336], ["Al", 0.7313, 0.4061, 0.5599], ["Al", 0.769, 0.4965, 0.658], ["N", 0.0122, 0.5706, 0.5584], ["Al", 0.2884, 0.2639, 0.5286], ["Al", 0.2453, 0.7837, 0.764], ["N", 0.3222, 0.0938, 0.8151], ["N", 0.7187, 0.9276, 0.6814], ["N", 0.5234, 0.8897, 0.6131], ["N", 0.1201, 0.4339, 0.7494], ["N", 0.1212, 0.1001, 0.6756], ["Al", 0.406, 0.6257, 0.7422], ["Al", 0.7112, 0.1075, 0.8287], ["Al", 0.2186, 0.7179, 0.6818], ["N", 0.0972, 0.8077, 0.7626], ["N", 0.0906, 0.1963, 0.9476], ["Al", 0.7134, 0.479, 0.7427], ["Al", 0.3513, 0.2396, 0.7171], ["Al", 0.9948, 0.7329, 0.7904], ["N", 0.055, 0.2142, 0.5211], ["Al", 0.2319, 0.8063, 0.8481], ["Al", 0.0921, 0.3748, 0.843], ["N", 0.3279, 0.0938, 0.722], ["Al", 0.8376, 0.9175, 0.7673], ["N", 0.4756, 0.0774, 0.8859], ["Al", 0.989, 0.9266, 0.8581], ["N", 0.3804, 0.8929, 0.5423], ["N", 0.724, 0.4573, 0.8621], ["N", 0.5617, 0.7454, 0.6716], ["N", 0.2627, 0.2738, 0.4766], ["N", 0.9299, 0.5484, 0.637], ["N", 0.8803, 0.8955, 0.9736], ["Al", 0.9053, 0.8378, 0.6073], ["Al", 0.65, 0.0482, 0.7026], ["Al", 0.3001, 0.376, 0.5978], ["N", 0.9599, 0.397, 0.8145], ["Al", 0.5859, 0.602, 0.6868], ["N", 0.6945, 0.9322, 0.5276], ["Al", 0.0826, 0.9789, 0.6441], ["N", 0.114, 0.925, 0.9442], ["Al", 0.6516, 0.4327, 0.9062], ["N", 0.6847, 0.1161, 0.4645], ["N", 0.5256, 0.644, 0.8448], ["N", 0.3081, 0.9056, 0.8767], ["N", 0.7442, 0.4267, 0.9494], ["Al", 0.7554, 0.9959, 0.4864], ["Al", 0.9108, 0.4929, 0.588], ["Al", 0.7086, 0.5964, 0.5013], ["Al", 0.2643, 0.6136, 0.9099], ["Al", 0.4644, 0.0121, 0.6376], ["N", 0.9326, 0.2255, 0.74], ["Al", 0.5019, 0.3985, 0.5263], ["Al", 0.6834, 0.1725, 0.6315], ["Al", 0.6753, 0.5777, 0.8368], ["Al", 0.0306, 0.7226, 0.5608], ["N", 0.716, 0.0462, 0.6047], ["Al", 0.3998, 0.42, 0.6764], ["N", 0.6007, 0.3739, 0.7613], ["N", 0.3987, 0.3238, 0.5567], ["N", 0.3329, 0.5428, 0.8678], ["Al", 0.0284, 0.0942, 0.7263], ["N", 0.5651, 0.5422, 0.4955], ["N", 0.9581, 0.6542, 0.8333], ["Al", 0.2319, 0.0254, 0.851], ["N", 0.1926, 0.9699, 0.6047], ["N", 0.0005, 0.4368, 0.4839], ["Al", 0.4834, 0.2295, 0.8843], ["Al", 0.0971, 0.0648, 0.923], ["Al", 0.4877, 0.8129, 0.5695], ["Al", 0.4601, 0.3712, 0.935], ["Al", 0.8893, 0.7955, 0.4975], ["Al", 0.6025, 0.9933, 0.8938], ["N", 0.8505, 0.2616, 0.8944], ["N", 0.7587, 0.0317, 0.7849], ["Al", 0.4615, 0.4246, 0.7549], ["N", 0.3394, 0.9125, 0.9492], ["Al", 0.7943, 0.1713, 0.7666], ["N", 0.3035, 0.726, 0.6371], ["N", 0.2026, 0.5027, 0.6076], ["N", 0.0359, 0.7582, 0.6138], ["N", 0.1861, 0.3796, 0.5398], ["Al", 0.4615, 0.0429, 0.8326], ["Al", 0.269, 0.0438, 0.7679], ["Al", 0.3464, 0.2447, 0.8088], ["N", 0.588, 0.2893, 0.9175], ["N", 0.2594, 0.7494, 0.4837], ["Al", 0.1554, 0.2395, 0.6546], ["Al", 0.3823, 0.6116, 0.823], ["Al", 0.7371, 0.8147, 0.558], ["Al", 0.0385, 0.8492, 0.7156], ["N", 0.3366, 0.9038, 0.7586], ["N", 0.9382, 0.8103, 0.8878], ["N", 0.9596, 0.6182, 0.756]]}, "definitions": "The barrier for holes is the channel's valence edge less the insulator's, and that for electrons is the insulator's conduction edge less the channel's. By our own rule, the glass's valence edge passes over one filled level for every 20 anions, which in oxides usually puts it 0.2 to 0.7 eV under the highest, and with nitrogen can put it further. Its conduction edge passes over up to as many empty levels that are spread over fewer than ten atoms.", "run_times": ["r²SCAN and HSE06 on the channel's crystal in our DFT code (8 atoms): 64 s on 16 vCPUs (AMD EPYC).", "melt, quench and vibrations of the glass with PET-MAD, 6 runs (142 atoms): 3,089 to 3,964 s each on 4 vCPUs (AMD EPYC).", "r²SCAN relaxation of the glass in our DFT code, 6 runs (142 atoms): 77 to 174 s each on 16 vCPUs (AMD EPYC, Intel Xeon).", "levels of the glass in our DFT code, once with HSE06 and twice with dielectric-dependent PBE0, 6 runs (142 atoms): 147 to 551 s each on 16 vCPUs (AMD EPYC, Intel Xeon).", "melt and quench of the insulator on the channel with PET-MAD, 10 runs (316 atoms): 843 to 2,237 s each on 16 vCPUs (AMD EPYC, Intel Xeon).", "r²SCAN relaxation of the stack in our DFT code, 10 runs (316 atoms): 329 to 749 s each on 16 vCPUs (AMD EPYC, Intel Xeon)."]}